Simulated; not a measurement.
{"formula": "FeNi3Ga2", "space_group": "P-3m1", "property": "magnetic moments under pressure", "method": {"name": "r²SCAN, from cells of slightly less and more volume with the shape and atoms relaxed, at 0 K", "program": "dft", "known_error": "In our tests of r²SCAN on three strongly magnetic metals, the net moment's fall with pressure was within 12% of the measured one in two of them, but three times too small in YFe₂, and in 29 crystals whose d ln m/d ln V was 1 or more, another meta-GGA found no magnetic order in half, and typically differed by a factor of two in the rest."}, "notes": ["The remaining notes are on the crystal's structure and ground state.", "r²SCAN puts the magnetic metals Cr, Fe and Co too low in energy beside many of their compounds, so one that has been made can seem unstable, most of all where that element is among its competing phases.", "r²SCAN can give a metal moments that are too large, or that the real one lacks, and can choose the wrong order."], "structure": {"cell": {"a": 4.036, "c": 4.986}, "sites": [["Fe", "1a", 0, 0, 0], ["Ni", "1b", 0, 0, 0.5], ["Ni", "2d", "1/3", "2/3", 0.1707], ["Ga", "2d", "1/3", "2/3", 0.6784]], "relaxed_in": "r²SCAN", "starting_structure": "a calculated one from the Alexandria database"}, "values": {"log_moment_slope_with_log_volume": 0.65, "hydrostatic_bulk_modulus_GPa": 182}, "ground_state": {"method": "r²SCAN", "program": "dft", "energy_above_hull_meV_per_atom": 25, "magnetic_order": "antiferromagnetic"}, "notes_on_the_results": {"notes": ["With 2% less and more volume (steps of 0.02 in ln V), and the shape and atoms relaxed, in the same magnetic order, the pressure changes by +3.80 and −3.46 GPa, which is a bulk modulus of 182 GPa. Each 1% of volume changes a by 0.32% and c by 0.36%.", "The integral of the spin density's size, which is 0.71 μB per atom, changes by −1.30% when squeezed and by +1.29% when stretched, so d ln m/d ln V is 0.65."]}, "run_times": {"this_property": ["r²SCAN relaxation in a fixed cell, 5 runs (12 atoms, 576 k-points, spin-polarised): from 14 s (1 step) to 53 s (3 steps) on 16 vCPUs, summing to 3.3 min."]}}